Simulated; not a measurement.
{"formula": "K2PbCr2O8", "space_group": "R-3m", "property": "Seebeck coefficient against doping and temperature", "of": {"carriers": "electrons"}, "method": {"name": "Boltzmann equation at a constant relaxation time, on HSE06's bands with spin–orbit coupling, as our own script fitted them to its levels and r²SCAN's", "program": "The DFT code and BoltzTraP2 26.3.1", "known_error": "In our only tests with gaps over 1 eV in r²SCAN, on three oxides and TiCoSb, whose gaps reach 2.2 eV, it fell short of all 14 measured coefficients, typically by a third."}, "notes": ["BoltzTraP2 interpolated the bands from 134 k-points that symmetry leaves distinct, and misses further points near the edges by about 3 meV.", "Each mass is that of one parabolic band with as many electrons and the same conductivity or Seebeck coefficient.", "While one sign of carrier conducts, the coefficient depends on how the relaxation time changes with energy, and not on its length. The second set of values has scattering in proportion to the density of states, which in doped crystals missed measurements by more, nearly always falling short, and sometimes had the wrong sign.", "The highest power factor is sought among the dopings of 10¹⁷ to 10²¹ per cm³ that give the coefficient the carriers' own sign, and leave the Fermi level within 0.5 eV of the gap.", "Doping only moves the Fermi level in the static crystal's bands, which is crude at 10²¹ per cm³. Phonon drag and polarons are left out, and whether the crystal can be so doped or so heated isn't calculated.", "The remaining notes are on the crystal's structure and ground state.", "In a chromate or an alkali metal's vanadate, the gap in r²SCAN can be too wide, as four were by 15 to 23% in our tests.", "With spin–orbit coupling a gap in r²SCAN is usually too narrow, so it needn't be nearer the real one than the gap without."], "caution": "Some of these results are doubtful; see the notes after them.", "structure": {"cell": {"a": 5.693, "c": 20.885}, "sites": [["K", "6c", 0, 0, 0.1983], ["Pb", "3a", 0, 0, 0], ["Cr", "6c", 0, 0, 0.4006], ["O", "6c", 0, 0, 0.3231], ["O", "18h", 0.1584, 0.8416, 0.5739]], "relaxed_in": "r²SCAN", "starting_structure": "a calculated one from the Materials Cloud three-dimensional crystals database, as copied in the data set Massive Atomic Diversity"}, "values": {"net_doping_per_cm3": [1e+18, 1e+19, 1e+20, 1e+21], "seebeck_coefficient_microvolt_per_K": {"300 K": [-608, -410, -212, -44], "600 K": [-670, -471, -273, -90], "900 K": [-710, -511, -313, -126]}, "seebeck_coefficient_with_scattering_by_density_of_states_microvolt_per_K": {"300 K": [-596, -398, -204, -33], "600 K": [-654, -455, -257, -59], "900 K": [-682, -483, -284, -83]}, "seebeck_coefficient_by_axis_microvolt_per_K": {"a": {"300 K": [-608, -410, -212, -44], "600 K": [-670, -471, -273, -90], "900 K": [-709, -511, -313, -126]}, "c": {"300 K": [-518, -321, -150, -108], "600 K": [-729, -533, -352, -181], "900 K": [-847, -651, -456, -271]}}, "conductivity_over_relaxation_time_1e18_per_ohm_m_s": {"300 K": [0.017, 0.17, 1.7, 15], "600 K": [0.016, 0.16, 1.6, 14], "900 K": [0.015, 0.15, 1.5, 13]}, "conductivity_over_relaxation_time_by_axis_1e18_per_ohm_m_s": {"a": {"300 K": [0.026, 0.26, 2.6, 23], "600 K": [0.024, 0.24, 2.4, 21], "900 K": [0.022, 0.22, 2.2, 19]}, "c": {"300 K": [3.9e-05, 0.00037, 0.0025, 0.043], "600 K": [3.1e-05, 0.00031, 0.0031, 0.051], "900 K": [4.6e-05, 0.00046, 0.0047, 0.067]}}, "fermi_level_above_the_conduction_band_bottom_eV": {"300 K": [-0.13, -0.07, 0.0, 0.15], "600 K": [-0.3, -0.18, -0.05, 0.14], "900 K": [-0.48, -0.31, -0.12, 0.12]}, "conductivity_mass_in_electron_masses": {"300 K": [1.6, 1.6, 1.6, 1.9], "600 K": [1.7, 1.7, 1.8, 2.0], "900 K": [1.9, 1.9, 1.9, 2.2]}, "seebeck_mass_in_electron_masses": {"300 K": [2.4, 2.4, 2.3, 1.5], "600 K": [2.0, 2.0, 1.9, 1.6], "900 K": [1.8, 1.8, 1.8, 1.6]}, "highest_power_factor_over_relaxation_time_1e10_W_per_m_K2_s": {"300 K": 8.2, "600 K": 15, "900 K": 22}, "doping_at_that_power_factor_per_cm3": {"300 K": 2e+20, "600 K": 3e+20, "900 K": 5e+20}, "seebeck_coefficient_at_that_power_factor_microvolt_per_K": {"300 K": -170, "600 K": -173, "900 K": -172}, "gap_of_these_bands_eV": 3.41}, "ground_state": {"method": "r²SCAN", "program": "dft", "energy_above_hull_meV_per_atom": 0, "magnetic_order": "none"}, "notes_on_the_results": {"notes": ["The bands are r²SCAN's, corrected by a fit to HSE06's own levels at 35 k-points. Near the edges the fit misses a point that is left out of it by about 7 meV, on average.", "The bands have a gap of 3.41 eV, against a gap of 2.48 eV in r²SCAN with spin–orbit coupling.", "Within 0.3 eV of their bottom, the conduction bands have minima at the zone-boundary point k = (0, 0, 1.5) (one valley) and at Γ (one valley, 0.28 eV higher). Here k is in the reciprocal axes of the conventional cell. Valleys with a barrier of under 15 meV between them count as one.", "The values without an axis are for grains of all orientations side by side. It can conduct under 5% as well along c as it does at best, so the coefficient there is of little use."]}, "run_times": {"this_property": ["r²SCAN+SOC single point with band energies, 6 runs (13 atoms, 4×4×4 k-mesh): from 6 s (bands at 9 k-points) to 22 s (bands at 69 k-points) on 16 vCPUs (Intel Xeon), summing to 70 s.", "Gaussian-process model of a hybrid's correction to the bands, 3 runs: 1 s each on 4 vCPUs, summing to 3 s.", "HSE06+SOC single point with band energies, 2 runs (13 atoms, 25 k-points, light settings): 86 s (bands at 12 k-points) and 2.1 min (bands at 18 k-points) on 16 vCPUs (Intel Xeon).", "BoltzTraP2, band interpolation and Boltzmann transport (13 atoms, 11 bands, 134 irreducible k-points): 7 s on 4 vCPUs (Intel Xeon).", "BoltzTraP2, band interpolation and search for valleys (13 atoms, 11 bands, 134 irreducible k-points): 4 s on 4 vCPUs (Intel Xeon).", "Together these used 77 vCPU-minutes."]}}